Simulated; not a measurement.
{"property": "migration barrier of a dopant or an impurity", "host": "WSe2", "host_structure": "bulk 2H", "guest": "Co", "defect": "interstitial Co", "charge": 0, "unpaired_electrons": 1, "choice_of_charge": "A rough first look in r²SCAN tried the charges +3, +2, +1 and 0, and set aside +3, for which it had no lowest form that held its carriers. This one was taken as the lowest of the rest over part of the gap. It needn't be the stable one at a given Fermi level.", "definition": "The highest point of the lowest path that was found on which the guest can travel without end in at least one direction, counted from the defect's lowest form (a form is a relaxed local minimum), at a fixed charge and spin. As for diffusion in equilibrium, the path needn't pass through that form, though a guest that starts there has to get out of it first. The guest may take a host atom's site while that atom stays beside it (within 3.3 Å for the lowest form, unless the path has a lower one, and about 4.7 Å on the way, or 0.3 Å more in the larger cell). It leaves out the energy to form the defect, and any trapping at others.", "method": "Plane-wave PAW DFT in our DFT code, on the host's measured lattice (Schutte et al., 1987, doi:10.1016/0022-4596(87)90057-0), with the supercell fixed and all atoms free, but for one far atom in each layer, whose two coordinates along the layer were fixed to keep the layers in register. Forms were relaxed from many starts and joined by climbing-image elastic bands, in r²SCAN at 420 eV, in 72 sites with one mean-value k-point. The search then went on from its low forms and hops in 192 sites with one mean-value k-point. In all it took 69 relaxations and 39 bands in r²SCAN. r²SCAN's barrier is from single points on the deciding structures, at 520 eV with 2×2×2 k-points. HSE06's adds to each of those the change from r²SCAN to HSE06 in the 72-site cell, where both relaxed the forms and the bands. HSE06 had no search of its own. The number of unpaired electrons was held, and a path on which it changes could be lower. There is no zero-point, thermal, spin–orbit or added dispersion term.", "known_errors": "Against measured barriers of interstitials, r²SCAN missed 13 in covalent semiconductors, mostly silicon, by 0.11 eV on average (at worst 0.75 too low); 5 of H, Li and He in TiO₂, SnO₂ and In₂O₃ by 0.42 eV on average (at worst 1.15 too low); and 10 loosely measured ones, most in nitrides, by 0.43 eV on average (at worst 1.15 too low). HSE06 did about as well. None was of a halogen or in HfO₂, ZrO₂ or Al₂O₃, and a measured barrier can include trapping or be along a harder direction. The search can miss a lower form or path. A second one, with other random starts and twice the effort, moved 3 of 97 barriers by over 0.1 eV. VASP, on the same structures, came within 0.02 eV of 18 r²SCAN barriers of closed-shell defects in hosts with a gap, on average, and 0.11 at worst.", "doubts": ["Some of these results are doubtful; see the notes after them."], "migration_barrier_eV": {"r2SCAN": 1.01, "HSE06": 0.77}, "r2SCAN_barrier_is_for_travel": "within the (0 0 1) plane", "directions": {"about": "These are r²SCAN's as relaxed, and those by extent count from form A. Directions and planes are in the conventional cell, and stand for their equivalents, which together may span more dimensions than one path does. All but the lowest had a lighter search, and so are upper bounds.", "r2SCAN_barriers_by_extent_of_travel_eV": {"within the (0 0 1) plane": 1.0, "in all three dimensions": 2.03}}, "path": {"about": "Structures and energies here are r²SCAN's as relaxed, before the final single points, and energies count from form A. A letter stands for all of a form's copies by symmetry, and a hop may be taken either way. Up to five of the lowest forms are listed, with those on the path. Other atoms than those named may lie well off their sites.", "forms": {"A": {"r2SCAN_energy_eV": 0.0, "is": "Co between the sites. Nearest to the guest are 4 Se at 2.23 to 2.30 Å and 1 W at 2.66 Å."}, "B": {"r2SCAN_energy_eV": 0.53, "is": "Co between the sites. Nearest to the guest are 6 Se at 2.48 to 2.49 Å."}, "C": {"r2SCAN_energy_eV": 1.37, "is": "Co between the sites. Nearest to the guest are 3 Se at 2.14 to 2.15 Å and 3 W at 2.58 to 2.61 Å."}, "D": {"r2SCAN_energy_eV": 1.38, "is": "Co between the sites. Nearest to the guest are 3 Se at 2.22 to 2.28 Å and 3 W at 2.24 to 2.37 Å."}}, "hops": [{"hop": 1, "between": ["B", "A"], "largest_moves": "Co by 1.9 Å", "r2SCAN_energies_along_it_eV": [0.53, 0.78, 1.0, 0.36, 0.0], "is_the_highest": true, "its_moments_or_occupations_change_on_the_way": true}], "a_sequence_of_hops_that_repeats": [1, 1], "at_the_highest_saddle": "Nearest to the guest are 3 Se at 2.20 to 2.28 Å."}, "r2SCAN_as_relaxed_by_sites_in_the_supercell_eV": {"72": 1.02, "192": 1.0, "72, for the larger cell's form and saddle": 1.02}, "structures": {"about": "The cells are the host's measured ones. The atoms are those within 4.5 Å of the guest, in Å from it, as r²SCAN relaxed them. The saddle needn't lie beside the lowest form.", "space_group": "P6_3/mmc (194)", "conventional_cell_ang": [[3.282, 0.0, 0.0], [-1.641, 2.842, 0.0], [0.0, 0.0, 12.96]], "supercell_ang": [[13.128, 0.0, 0.0], [-6.564, 11.369, 0.0], [0.0, 0.0, 25.92]], "lowest_form": ["Co 0.00 0.00 0.00", "Se 1.78 -0.90 -0.99", "Se -1.77 -0.90 -1.00", "Se 0.00 0.13 2.22", "Se 0.00 2.07 -1.01", "W 0.00 0.08 -2.66", "Se 0.00 -3.69 -1.03", "Se 1.64 -2.72 2.15", "Se -1.64 -2.72 2.15", "Se 3.27 0.11 2.15", "Se -3.28 0.11 2.15", "Se 3.30 2.00 -1.03", "Se -3.30 2.00 -1.03", "Se 1.64 2.96 2.15", "Se -1.64 2.96 2.15", "W 1.64 -2.75 -2.72", "W -1.64 -2.76 -2.72", "W 1.66 -0.84 3.84", "W -1.67 -0.84 3.84", "W 3.31 0.12 -2.72", "W -3.31 0.12 -2.72", "W 1.67 2.94 -2.70", "W -1.67 2.94 -2.71", "W 0.00 2.04 3.84"], "highest_saddle": ["Co 0.00 0.00 0.00", "Se 1.82 0.09 -1.23", "Se -1.82 0.08 -1.23", "Se -0.01 1.09 2.00", "Se 0.00 -2.68 -1.25", "W -0.01 1.02 -2.85", "Se 1.62 -1.74 1.93", "Se -1.63 -1.74 1.94", "Se 0.00 2.97 -1.24", "W 1.67 -1.77 -2.93", "W -1.68 -1.77 -2.93", "Se 3.27 1.09 1.94", "Se -3.28 1.09 1.94", "W 1.66 0.14 3.63", "W -1.67 0.14 3.63", "Se 3.30 -2.72 -1.26", "Se -3.31 -2.72 -1.26"]}, "notes_on_the_results": {"doubts": ["At the lowest form or the saddle a carrier is only weakly bound, and spreads over much of the supercell."]}, "warnings_in_any_run_including_those_set_aside": {"cutoff_below_recommended": "The cutoff of 420 eV is below the recommended 500 eV.", "changed_orbitals": "An atom's p, d or f electrons moved to other orbitals or atoms between two SCF runs.", "changed_spin": "The magnetic moment of an atom or the cell changed by 0.5 Bohr magnetons between two SCF runs.", "lost_moment": "An atom or the cell lost its initial magnetic moment.", "neb_electronic_states": "The barrier may be based on energies from two different electronic states.", "neb_end_point": "The first end point has a residual force of 0.0557 eV/Å, so the barrier from this end point is underestimated.", "barrier_in_doubt": "The path is highest at an end point, so it has no barrier, to the accuracy of force_tolerance.", "gap_may_close": "The band gap may be spurious or overestimated because this calculation uses exact exchange with too few k-points."}, "run_times": ["a first look at one charge, with several r²SCAN relaxations side by side, in our DFT code (73 atoms): 858 s on 16 vCPUs (AMD EPYC).", "a stretch of the search, which is many r²SCAN relaxations and elastic bands, in our DFT code, 4 runs (73 atoms): 3,421 to 7,677 s each on 16 vCPUs (AMD EPYC).", "r²SCAN single point, in our DFT code, 2 runs (73 atoms): 28 to 70 s each on 16 vCPUs (AMD EPYC).", "a stretch of the search, which is many r²SCAN relaxations and elastic bands, in our DFT code, 2 runs (193 atoms): 4,460 to 6,114 s each on 32 vCPUs (AMD EPYC, Intel Xeon).", "r²SCAN single point, at the higher cutoff and on the finer mesh, in our DFT code, 2 runs (193 atoms): 897 to 1,010 s each on 32 vCPUs (AMD EPYC).", "relaxations in r²SCAN and then in HSE06, in our DFT code (73 atoms): 719 s on 16 vCPUs (AMD EPYC).", "elastic bands in r²SCAN and then in HSE06, with their ends' relaxations, in our DFT code (73 atoms): 3,601 s on 16 vCPUs (AMD EPYC).", "HSE06 single point, in our DFT code (73 atoms): 614 s on 16 vCPUs (Intel Xeon)."]}